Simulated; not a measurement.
{"conductor": "OsSi (CsCl type)", "space_group": "Pm-3m (221)", "shape": "a free-standing wire along [111]", "atoms_in_the_bare_cut's_repeat": "Os3Si3", "nominal_diameter_nm_at_r²SCAN's_lattice": 0.44, "series": ["The wires of OsSi (CsCl type) along [111]"], "about": "The ballistic conductance counts the channels that are open along the current, with the atoms at rest. It's the most that this perfect periodic structure could pass, with ideal contacts, and isn't a resistivity: a real line conducts far less once it's longer than a mean free path, and roughness can scatter its surface's states most.", "method": "Plane-wave PAW DFT in VASP, in r²SCAN, PBEsol and RPBE, at 450 eV, with the datasets Si and Os, about 11 Å of vacuum and no dipole correction. The structure is r²SCAN's, and in PBEsol and RPBE it's scaled evenly to that method's own bulk volume, without being relaxed again. The self-consistent run, which gives the work function, has a Gaussian smearing of 0.06 eV, and k-points that span 60 Å or more. In its fixed potential we took the bands and their slopes at 49 k-points in r²SCAN, on a mesh that is 4 times as fine near the Fermi level. Our own script then continued each level linearly across its cell of that mesh, found the chemical potential at 300 K, and averaged the number of open channels over the electrons' energies. The bulk's values are calculated likewise, along the same direction. The nominal diameter and cross-section are those of a cylinder that holds the conductor's atoms at the bulk's mean volume for an atom. The excess energy is at 0 K, over as much of the bulk crystal as its atoms make. 1 fΩ m² is 10⁻¹⁵ Ω m², and one quantum is 77.5 µS.", "structure_found_by": "Of the round cuts of about this diameter through the crystal, we took the one that breaks the fewest bonds for its girth and keeps near the formula, by a count of bonds and not by DFT. It keeps r²SCAN's bulk lattice along its axis, in the shortest repeat. PBEsol relaxed all its atoms, both as cut and from a shaken start with no symmetry. The shaken one ended no lower, to within 4 meV, so r²SCAN then relaxed the other. Longer repeats and other packings weren't searched, so it needn't be the lowest form, and a real wire might reconstruct or break up. r²SCAN's relaxation has 0.1 eV of smearing, and k-points that span 80 Å or more. With those it also tried a start with parallel moments and one with mixed signs. The cell is 0.115 eV lower with moments, so it was relaxed again with them, and the other methods start from those. Each method's final run also started from larger moments, whose state is taken, with no further relaxation, if it's over 3 meV lower. r²SCAN was also searched again with its final run's settings, from parallel and mixed moments, and the lowest settled state is taken if it's over 3 meV lower, in that method alone and with no further relaxation. Another magnetic order may be lower still.", "tests": "Our sums gave free electrons' exact conductance within 1% in one, two and three dimensions, but they can miscount at a node or a small gap, usually upwards, unless the mesh there is very fine. Several metals' bulk conductances are within about 1% of those that a second code, our DFT code, gave by another method, and CoSi's and CuAl2's within 3%. A finer mesh moved most tested bulks' by at most about 1%. In six wires, of Cu, Ru, Mo, NiAl, CoSi and NbAs, a cutoff of 600 eV, 5 Å more vacuum or denser k-points in the self-consistent run moved r²SCAN's conductance by at most 1.3%, its excess energy by 0.2% and its work function by 0.09 eV (2%). Two other settings matter more. ", "lab_check": "The conductance hasn't been checked against measurements. The work functions missed our check, on 24 clean faces of ten elements, in films of 1.5 nm or more, against Derry, Kern and Worth's recommended values (as arXiv:1902.07811 quotes them). On average r²SCAN's were 0.28 eV (5.9%) off, PBEsol's 0.20 eV (4.2%) and RPBE's 0.41 eV (8.7%), mostly too low, where our mark was 5%. Their changes between faces were 38 to 43% off, against a mark of 35%, though about 89% had the right sign.", "doubts": ["Some of these results are doubtful; see the notes after them."], "results": {"r²SCAN": {"ballistic_conductance_along": {"[111]": {"in_quanta_of_2e2_over_h": 3.0, "per_area_of_the_cross_section_per_fOhm_m2": 1.55, "the_bulk's_per_fOhm_m2": 0.47, "over_the_bulk's": 3.3, "quanta_with_the_chemical_potential_shifted_by_eV": {"-0.2": 3.0, "-0.1": 3.0, "+0.1": 3.0, "+0.2": 3.26}, "percent_in_the_up_spin": 50, "conductivity_over_the_bulk's_if_all_states_had_one_lifetime": 2.52}}, "density_of_states_at_the_chemical_potential_per_eV_and_atom_of_the_conductor": 0.49, "the_bulk's_density_of_states": 0.127, "work_function_eV": 4.52, "excess_energy_eV_per_atom": 1.904, "excess_energy_per_nominal_surface_J_m2": 2.62, "moments_in_the_atoms'_spheres_muB": {"least": -0.06, "most": 1.02, "sum": 2.86}}, "PBEsol": {"lengths_scaled_by": 0.9995, "ballistic_conductance_along": {"[111]": {"in_quanta_of_2e2_over_h": 3.21, "per_area_of_the_cross_section_per_fOhm_m2": 1.66, "the_bulk's_per_fOhm_m2": 0.486, "over_the_bulk's": 3.42, "quanta_with_the_chemical_potential_shifted_by_eV": {"-0.2": 3.93, "-0.1": 3.92, "+0.1": 2.6, "+0.2": 3.22}, "percent_in_the_up_spin": 47, "conductivity_over_the_bulk's_if_all_states_had_one_lifetime": 1.65}}, "density_of_states_at_the_chemical_potential_per_eV_and_atom_of_the_conductor": 1.29, "the_bulk's_density_of_states": 0.135, "work_function_eV": 4.63, "excess_energy_eV_per_atom": 2.065, "excess_energy_per_nominal_surface_J_m2": 2.85, "moments_in_the_atoms'_spheres_muB": {"least": -0.03, "most": 0.63, "sum": 1.78}}, "RPBE": {"lengths_scaled_by": 1.0104, "ballistic_conductance_along": {"[111]": {"in_quanta_of_2e2_over_h": 3.16, "per_area_of_the_cross_section_per_fOhm_m2": 1.6, "the_bulk's_per_fOhm_m2": 0.495, "over_the_bulk's": 3.23, "quanta_with_the_chemical_potential_shifted_by_eV": {"-0.2": 3.04, "-0.1": 3.0, "+0.1": 2.81, "+0.2": 2.75}, "percent_in_the_up_spin": 47, "conductivity_over_the_bulk's_if_all_states_had_one_lifetime": 1.94}}, "density_of_states_at_the_chemical_potential_per_eV_and_atom_of_the_conductor": 0.947, "the_bulk's_density_of_states": 0.145, "work_function_eV": 4.45, "excess_energy_eV_per_atom": 1.644, "excess_energy_per_nominal_surface_J_m2": 2.22, "moments_in_the_atoms'_spheres_muB": {"least": -0.04, "most": 0.83, "sum": 2.35}}, "PBEsol+SOC": {"no_result": "It's magnetic in PBEsol, and we added spin–orbit coupling only where there are no moments."}}, "agreement_on_the_conductance_per_area": {"[111]": {"range_across_methods_as_percent_of_their_mean": 7, "it_is": "above the bulk's in every method"}}, "inside_the_wire": {"about": "In r²SCAN. The shares of the conductance along [111] weigh each state by its projections on the atoms' spheres, which favour d orbitals.", "a_bond_joins_atoms_of_the_ideal_cut_within_A": 3.05, "percent_of_the_bulk's_bonds_lost": 57, "mean_change_in_a_bond's_length_percent": -3.1, "widest_distance_across_between_nuclei_A": 2.5, "percent_of_atoms_that_lost_a_bond": 100, "percent_of_the_conductance_on_those": 100}, "structure_in_r²SCAN": {"repeat_A": [[5.0916, 0.0, 0.0]], "currents'_directions": {"[111]": [1.0, 0.0, 0.0]}, "atoms_A": [["Os", 0.0, 3.45, 4.83], ["Si", 2.546, 3.45, 4.533], ["Si", 0.851, 4.699, 6.697], ["Os", 3.396, 4.442, 6.548], ["Os", 1.695, 2.458, 6.548], ["Si", 4.241, 2.201, 6.697]], "their_moments_muB": [1.02, -0.06, -0.06, 1.02, 1.02, -0.06]}, "notes_on_the_results": {"doubts": ["It has moments in r²SCAN, unlike the bulk in these runs. r²SCAN tends to overestimate a metal's moments, so they may be too large or spurious."]}, "run_times": ["r²SCAN relaxation of a bulk crystal, in VASP, 2 runs (2 atoms): 11 to 23 s each on 16 vCPUs (AMD EPYC, Intel Xeon).", "r²SCAN bands of a bulk crystal, in VASP (2 atoms): 184 s on 16 vCPUs (Intel Xeon).", "PBEsol relaxation of a bulk crystal, in VASP, 2 runs (2 atoms): 5 to 8 s each on 16 vCPUs (AMD EPYC).", "PBEsol bands of a bulk crystal, in VASP (2 atoms): 75 s on 16 vCPUs (AMD EPYC).", "RPBE relaxation of a bulk crystal, in VASP, 2 runs (2 atoms): 6 to 12 s each on 16 vCPUs (AMD EPYC).", "RPBE bands of a bulk crystal, in VASP (2 atoms): 102 s on 16 vCPUs (AMD EPYC).", "PBEsol bands with spin–orbit coupling of a bulk crystal, in VASP (2 atoms): 356 s on 16 vCPUs (AMD EPYC).", "PBEsol relaxation of a wire, in VASP, 2 runs (6 atoms): 24 to 43 s each on 16 vCPUs (AMD EPYC, Intel Xeon).", "r²SCAN relaxation of a wire, in VASP, 2 runs (6 atoms): 97 to 255 s each on 16 vCPUs (AMD EPYC, Intel Xeon).", "r²SCAN single point of a wire, in VASP, 5 runs (6 atoms): 83 to 251 s each on 16 vCPUs (AMD EPYC, Intel Xeon).", "r²SCAN relaxation of a wire, in VASP, which ended unfinished (6 atoms): 693 s on 16 vCPUs (Intel Xeon).", "r²SCAN bands of a wire, in VASP (6 atoms): 531 s on 16 vCPUs (AMD EPYC).", "r²SCAN single point of a bulk crystal, in VASP (2 atoms): 39 s on 16 vCPUs (Intel Xeon).", "PBEsol bands of a wire, in VASP (6 atoms): 221 s on 16 vCPUs (Intel Xeon).", "PBEsol single point of a wire, in VASP (6 atoms): 55 s on 16 vCPUs (Intel Xeon).", "PBEsol single point of a bulk crystal, in VASP (2 atoms): 23 s on 16 vCPUs (Intel Xeon).", "RPBE bands of a wire, in VASP (6 atoms): 159 s on 16 vCPUs (AMD EPYC).", "RPBE single point of a wire, in VASP (6 atoms): 36 s on 16 vCPUs (AMD EPYC).", "RPBE single point of a bulk crystal, in VASP (2 atoms): 30 s on 16 vCPUs (AMD EPYC)."]}